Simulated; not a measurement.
{"formula": "K2CdFeCl6", "space_group": "P-1", "property": "relaxed structure and formation energy", "method": {"name": "r²SCAN+U+rVV10 (U = 2.5 eV on Fe)", "program": "dft", "known_error": "On oxides and halides with a U in our tests, it missed measured formation enthalpies by 0.03 eV per atom and volumes by 2% on average. Its competing phases and elements may have used any of our builds. Put on one zero, their energies agreed within 0.13 meV per atom in nine of ten, but about one magnetic run in fifty ended in another state."}, "notes": ["A learned potential took the relaxation's first steps, and DFT finished it. No distortion of lower symmetry was looked for, except any that an order of spins or orbitals brings, so the crystal may be unstable against one.", "The hull is built from a list of measured and predicted phases of these elements, in the same method. Most of those were relaxed by a learned potential and then loosely by DFT, which in a few left the potential's cell as it was.", "The energies of the metals with a U, and of O₂, F₂ and Cl₂, each have a shift that is fitted to measured formation enthalpies.", "A label such as Cl1 counts that element's sites, in the structure's order.", "The formation energy is relative to bcc K, hcp Cd, Fe's fitted energy and Cl₂'s fitted energy.", "Our list of phases has no other structure of this formula, so none was compared.", "Its gap is called direct or indirect in the zone of the magnetic cell, which is twice as large as the crystal's primitive cell and folds its bands.", "In our tests on five chlorides and bromides, the gap in r²SCAN with a U was up to 1.5 eV too narrow.", "r²SCAN+U+rVV10 can choose the wrong magnetic order, or give one to a crystal that really has none.", "With a U, an order of the d orbitals can distort a crystal far more than it really does."], "caution": "Some of these results are doubtful; see the notes after them.", "structure": {"cell": {"a": 6.899, "b": 6.961, "c": 7.107, "alpha": 119.03, "beta": 118.76, "gamma": 90.39}, "sites": [["K", "2i", 0.2505, 0.7467, 0.5016], ["Cd", "1a", 0, 0, 0], ["Fe", "1e", 0.5, 0.5, 0], ["Cl", "2i", 0.1944, 0.3203, 0.9947], ["Cl", "2i", 0.2528, 0.2632, 0.5084], ["Cl", "2i", 0.3216, 0.8112, 0.0088]], "relaxed_in": "r²SCAN+U+rVV10 (U = 2.5 eV on Fe)", "before_relaxation": {"source": "a calculated one from the Alexandria database", "space_group": "R-3", "cell": {"a": 7.222, "c": 17.275}, "sites": [["K", "6c", 0, 0, 0.2525], ["Cd", "3a", 0, 0, 0], ["Fe", "3b", 0, 0, 0.5], ["Cl", "18f", 0.0142, 0.442, 0.248]]}}, "values": {"formation_energy_eV_per_atom": -1.679, "energy_above_hull_meV_per_atom": 33, "band_gap_eV": 2.87, "gap_is_direct": false, "least_direct_gap_eV": 3.05, "density_g_per_cm3": 3.07, "volume_Å3_per_atom": 24.84, "magnetic_order": "antiferromagnetic", "kind_of_order_is_decided_in_this_method": true, "net_moment_μB_per_formula_unit": 0.0, "dimensions_of_bonding": 3, "is_polar": false, "nearest_neighbours_Å": {"Fe–Cl": 2.42, "Cd–Cl": 2.58, "K–Cl": 3.15}, "neighbours": {"K": "8 Cl at 3.15 to 3.57 Å [4 more Cl at 3.99 to 4.02 Å]", "Cd": "6 Cl (2 at 2.58, 2 at 2.62 and 2 at 2.63 Å) [CdCl₆ octahedron]", "Fe": "6 Cl (2 at 2.42, 2 at 2.49 and 2 at 2.54 Å) [FeCl₆ octahedron]", "Cl1": "1 Fe at 2.42 Å, 1 Cd at 2.62 Å (Fe–Cl–Cd 151°) and 2 K at 3.17 and 3.19 Å", "Cl2": "1 Fe at 2.54 Å, 1 Cd at 2.63 Å (Fe–Cl–Cd 177°) and 4 K at 3.39 to 3.57 Å", "Cl3": "1 Fe at 2.49 Å, 1 Cd at 2.58 Å (Fe–Cl–Cd 152°) and 2 K at 3.15 and 3.19 Å"}, "lowest_mixture_of_other_formulas": [{"formula": "KCdCl3", "space_group": "Pnma", "share_of_atoms": 0.5, "formation_energy_eV_per_atom": -1.751, "structure_is_from": "the Materials Project"}, {"formula": "KFeCl3", "space_group": "Pnma", "share_of_atoms": 0.5, "formation_energy_eV_per_atom": -1.671, "structure_is_from": "the Materials Project"}], "energy_above_that_mixture_meV_per_atom": 33}, "notes_on_the_results": {"notes": ["The crystal's relaxation began in space group R-3 with 10 atoms in the primitive cell, and didn't keep that symmetry.", "Through its 6 Cl, Cd shares corners with 6 Fe. Through its 6 Cl, Fe shares corners with 6 Cd. That count leaves out K.", "Occupations of the d shells' natural orbitals, out of 1 for each spin, with U = 2.5 eV on Fe: Fe, majority 1.00 × 3, 0.99 × 2 and minority 0.99, 0.14, 0.08, 0.03 × 2.", "The electrons with a U may settle in several states, and this is the lowest that a search found in this cell. The orbitals with a U have less symmetry than the starting structure, and the atoms were free to follow."]}, "run_times": {"relaxation_and_ground_state": ["The learned potential PET-OMat, first guess at the structure, which DFT may not use (10 atoms): 10 s on 4 vCPUs (Intel Xeon).", "r²SCAN+U+rVV10 single point (10 atoms, 50 k-points, spin-polarised): 55 s on 4 vCPUs (Intel Xeon).", "r²SCAN+U+rVV10 search for the lowest filling of the orbitals, 3 runs (spin-polarised, light settings): from 3.3 min (10 atoms, 12 k-points) to 11 min (20 atoms, 8 k-points) on 4 vCPUs (Intel Xeon), summing to 21 min.", "r²SCAN+U+rVV10 single point, 16 runs (10 atoms): from 23 s (3×3×3 k-mesh, light settings) to 4.1 min (50 k-points, spin-polarised) on 4 vCPUs (Intel Xeon), summing to 32 min.", "r²SCAN+U+rVV10 single point, 12 runs (spin-polarised): from 16 s (20 atoms, 12 k-points, light settings) to 36 s (10 atoms, 48 k-points) on 16 vCPUs (Intel Xeon), summing to 4.2 min.", "r²SCAN+U+rVV10 relaxation, 8 runs (spin-polarised): from 22 s (10 atoms, 48 k-points, 8 steps) to 2.6 min (20 atoms, 24 k-points, 10 steps) on 16 vCPUs, summing to 10 min.", "r²SCAN+U+rVV10 single point with band energies, 2 runs (20 atoms, 90 k-points, spin-polarised): 17 s (bands at 30 k-points) and 29 s (bands at 90 k-points) on 16 vCPUs (AMD EPYC).", "Together these used 7.7 vCPU-hours."]}}